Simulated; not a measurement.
{"formula": "Mg14ZnAl", "space_group": "Amm2", "property": "orbital make-up of the electronic states", "method": {"name": "r²SCAN, with Löwdin's projections of the states", "program": "our DFT code", "known_error": "In our tests on 61 crystals, our DFT code and VASP agreed within 0.05 eV on a centre and 1 point on a share nine times in ten, but another choice of orbitals often changes a share by 10 to 60% of itself, and typically moves a centre by 0.1 eV, or by 0.3 for an early metal's d and 0.7 for a metal's p."}, "notes": ["Our DFT code projects the states on free atoms' orbitals, made orthogonal by Löwdin's method, and our own script averages over energy, so counts and shares are approximate.", "A shell's centre is the mean energy of the middle 80% of its filled states, over all its element's atoms, and its marks are the means around their 10% and 90% points. Its count includes its share of the bonds, so a formally empty shell has one too.", "In our tests against measurement (in arXiv:1505.05245 and arXiv:2007.11150), r²SCAN put the d states of Zn and Cd 1.6 to 3.2 eV too high.", "Energies are from the Fermi level, and states are counted down to −17 eV. A shell may have gaps between its marks, so its centre is a mean and needn't be a level. Weight in a distant band can pull a mark far out, and the centre too.", "Densities of states are of both spins, and are converged to about 5%, except beside narrow peaks and in dips. Those at the Fermi level are averaged over about 0.1 eV, so beside a steep edge they take in its tail."], "caution": "Some of these results are doubtful; see the notes after them.", "values": {"filled_shells": {"Zn 3d": {"electrons_per_atom": 10.0, "centre_eV": -7.45, "lower_mark_eV": -7.5, "upper_mark_eV": -7.4}, "Al 3p": {"electrons_per_atom": 3.5, "centre_eV": -2.75, "lower_mark_eV": -5.5, "upper_mark_eV": -0.7}}, "states_at_the_fermi_level_per_eV_per_atom": 0.38, "mean_states_per_eV_per_atom_in_ranges_from_the_fermi_level": {"−1.5 to 0 eV": 0.36, "−0.3 to 0 eV": 0.38, "0 to 0.3 eV": 0.36, "0 to 1.5 eV": 0.42}, "shares_at_the_fermi_level_percent": {"Al 3p": 9, "the rest": 91}, "states_at_the_fermi_level_per_eV_per_atom_of_its_element": {"Zn 3d": 0.006, "Al 3p": 0.51}}, "structure": {"cell": {"a": 10.099, "b": 6.29, "c": 10.81}, "sites": [["Mg", "2a", 0, 0, 0], ["Mg", "2a", 0, 0, 0.5004], ["Mg", "4c", 0.2521, 0, 0.1675], ["Mg", "4c", 0.2536, 0, 0.6673], ["Mg", "4d", 0, 0.2497, 0.7525], ["Mg", "4e", 0.5, 0.2498, 0.247], ["Mg", "8f", 0.2628, 0.2485, 0.4209], ["Zn", "2b", 0.5, 0, 0.5045], ["Al", "2b", 0.5, 0, 0.0028]], "relaxed_in": "r²SCAN", "starting_structure": "a calculated one from the Alexandria database"}, "ground_state": {"method": "r²SCAN", "program": "our DFT code", "energy_above_hull_meV_per_atom": 32, "magnetic_order": "none"}, "notes_on_the_results": {"notes": ["Within 1.5 eV of the Fermi level the density of states, per eV and atom and averaged over about 0.1 eV, is highest (0.48) at +0.80 eV. Within 1.5 eV of the Fermi level it is lowest (0.29) at −0.50 eV.", "The rest of the states lies in shells that aren't named, such as most elements' outer s, or in no orbital, as between the atoms. At the Fermi level it is so large that the named shells are a poor description. Most metals' empty p shells aren't projected on, so their neighbours' counts and shares take in part of that weight."]}, "run_times": {"this_property": ["Our DFT code, r²SCAN single point with density of states (16 atoms, 196 k-points, 1,008-point k-mesh for the density of states): 62 s on 16 vCPUs (AMD EPYC)."]}}